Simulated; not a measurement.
{"formula": "V4Ge2CN", "space_group": "P-3m1", "property": "magnetic moments under pressure", "method": {"name": "r²SCAN, from cells of slightly less and more volume with the shape and atoms relaxed, at 0 K", "program": "dft", "known_error": "In our tests of r²SCAN on three strongly magnetic metals, the net moment's fall with pressure was within 12% of the measured one in two of them, but three times too small in YFe₂, and in 29 crystals whose d ln m/d ln V was 1 or more, another meta-GGA found no magnetic order in half, and typically differed by a factor of two in the rest."}, "caution": "The crystal's structure or ground state is in some doubt; see the notes after the results.", "structure": {"cell": {"a": 2.999, "c": 12.129}, "sites": [["V", "2d", "1/3", "2/3", 0.0875], ["V", "2d", "1/3", "2/3", 0.4147], ["Ge", "2d", "1/3", "2/3", 0.7499], ["C", "1a", 0, 0, 0], ["N", "1b", 0, 0, 0.5]], "relaxed_in": "r²SCAN", "starting_structure": "a calculated one, made by putting other elements into a structure from the Materials Project or the Crystallography Open Database and relaxing it with the learned potential PET-OMat"}, "values": {"log_moment_slope_with_log_volume": 11.8, "hydrostatic_bulk_modulus_GPa": 146}, "ground_state": {"method": "r²SCAN", "program": "dft", "energy_above_hull_meV_per_atom": 37, "magnetic_order": "antiferromagnetic"}, "notes_on_the_results": {"notes": ["With 2% less and more volume (steps of 0.02 in ln V), and the shape and atoms relaxed, in the same magnetic order, the pressure changes by +2.82 and −3.02 GPa, which is a bulk modulus of 146 GPa. Each 1% of volume changes a by 0.28% and c by 0.44%.", "The integral of the spin density's size, which is 0.36 μB per atom, changes by −28.94% when squeezed and by +18.38% when stretched, so d ln m/d ln V is 11.83.", "The remaining notes are on the crystal's structure and ground state.", "DFT often gives a metal weak moments that the real one lacks, so this one's may not be real."]}, "run_times": {"this_property": ["r²SCAN relaxation in a fixed cell, 9 runs (8 atoms, 1,156 k-points, spin-polarised): from 23 s (2 steps) to 1.7 min (4 steps) on 16 vCPUs (Intel Xeon), summing to 7.6 min."]}}